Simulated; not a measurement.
{"formula": "BaFeSi4O10", "space_group": "P4/ncc", "property": "the elastic constants, and the bulk, shear and Young's moduli", "method": {"name": "small strains, starting from the crystal as relaxed in BEEF-vdW", "program": "VASP 6.6.1", "run_in": "BEEF-vdW", "as_run": ["VASP strained the relaxed crystal, in BEEF-vdW."], "by_quantity": ["bulk modulus: BEEF-vdW, Hill's mean"], "in_general": "The cell is strained slightly along each independent direction, its atoms are relaxed, and the elastic constants are read from the stresses, in the ground state's own method and magnetic order. The moduli are Hill's means for a dense polycrystal at 0 K. They say how a perfect crystal gives at first, and nothing of when it yields or breaks. Our DFT code, VASP or ABINIT gives the forces and stresses, and our own scripts fit the constants to them. Outside our DFT code they also relax the atoms, and they correct VASP's stress for its cutoff."}, "notes": ["VASP strained the relaxed crystal, in BEEF-vdW."], "structure": {"origin_choice": 2, "cell": {"a": 7.603, "c": 16.488}, "sites": [["Ba", "4b", 0.75, 0.25, 0], ["Fe", "4c", 0.25, 0.25, 0.0937], ["Si", "16g", 0.0163, 0.0679, 0.3444], ["O", "8f", 0.5307, 0.4693, 0.25], ["O", "16g", 0.0031, 0.219, 0.862], ["O", "16g", 0.022, 0.1151, 0.092]], "relaxed_in": "BEEF-vdW", "starting_structure": "a measured one from the Crystallography Open Database"}, "values": {"bulk_modulus_in_GPa": 81, "shear_modulus_in_GPa": 28, "Young's_modulus_in_GPa": 75}, "notes_on_the_results": {"notes": ["Elastic constants in GPa (atoms relaxed under strains of about 1%, x along a and y in the plane of a and b): C₁₁ = 158, C₁₂ = 78.8, C₁₃ = 50.4, C₃₃ = 91.2, C₄₄ = 17.5, C₆₆ = 39.2.", "A polycrystal, by Hill's mean: bulk modulus 80.5 GPa, shear modulus 27.8 GPa, Young's modulus 74.7 GPa, Poisson's ratio 0.35."]}, "run_times": {"this_calculation": ["The learned potential PET-OMat, finite-difference Hessian to precondition DFT's relaxation, 5 runs (64 atoms): 22 to 33 s each on 4 vCPUs (Intel Xeon), summing to 2.3 min.", "VASP, BEEF-vdW relaxation in a fixed cell for the elastic constants, 5 runs (64 atoms, 18 k-points, spin-polarised): from 51 min (2 steps) to 2.2 h (4 steps) on 32 vCPUs, summing to 6.2 h.", "Together these used 199 vCPU-hours."]}}